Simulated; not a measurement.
{"formula": "Ac2SeS2", "space_group": "P-3m1", "property": "Bader charges", "method": {"name": "r²SCAN+rVV10, with Bader's analysis of the density", "program": "our DFT code", "known_error": "In our tests on over 100 crystals, our DFT code's and VASP's mean charges of an element differed by 0.01 e in the median, and by about 0.3 e at most, in perchlorates, where our DFT code's match a calculation with all the electrons."}, "notes": ["A Bader charge is not an oxidation state: in a salt it's usually smaller, and in an alloy it also counts how the atoms share the space.", "Our own script averages the atoms' charges, and gives any maximum of the density on a bond between two like atoms of a non-metal or metalloid to those atoms.", "The values leave out spin–orbit coupling.", "The remaining notes are on the crystal's structure and ground state.", "The gap in r²SCAN+rVV10 is typically 20 to 30% too narrow, by our tests."], "caution": "The crystal's structure or ground state is in some doubt; see the notes after the results.", "values": {"mean_charges_e": {"Ac": 2.06, "Se": -1.4, "S": -1.36}, "mean_basin_volumes_Å3": {"Ac": 25.5, "Se": 38.2, "S": 31.9}}, "structure": {"cell": {"a": 4.839, "c": 7.533}, "sites": [["Ac", "2d", "1/3", "2/3", 0.2482], ["Se", "1a", 0, 0, 0], ["S", "2d", "1/3", "2/3", 0.6445]], "relaxed_in": "r²SCAN+rVV10", "starting_structure": "a calculated one from the Alexandria database"}, "ground_state": {"method": "r²SCAN+rVV10", "program": "our DFT code", "energy_above_hull_meV_per_atom": 23, "magnetic_order": "none"}, "notes_on_the_results": {"notes": ["The remaining notes are on the crystal's structure and ground state.", "The crystal lies 23 meV per atom above another structure of this formula, one from our own calculations in space group Pnma."]}, "run_times": {"this_property": ["Our DFT code, r²SCAN+rVV10 single point with Bader charges (5 atoms, 288 k-points): 27 s on 4 vCPUs (Intel Xeon)."]}}